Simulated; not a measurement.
{"formula": "AgGaO2", "space_group": "Pna2_1", "property": "phonon spectrum", "method": {"name": "harmonic phonons by finite displacements in r²SCAN", "program": "The DFT code for the forces and phonopy 4.13 for the interpolation, with our own scripts for the force constants and sums", "known_error": "In our tests of r²SCAN on insulators without moments, the highest optical frequency at Γ, without any longitudinal shift, was typically 1.3% from the measured one (91 crystals) and the entropy at 298 K 1.2% (62), with nine in ten within about 6 and 4%, but one soft polar mode was 30% too low."}, "notes": ["The force constants are from frozen waves at 8 distinct wavevectors, on a superlattice that is at least 11 Å across.", "The LO–TO splitting is from Born charges and ε∞ found by perturbation theory with r²SCAN.", "The optical frequencies at Γ are without the shift of the longitudinal modes.", "The sums over the modes are given whether or not the crystal survives to each temperature, and leave out anharmonicity and thermal expansion.", "An instability between the calculated wavevectors could be missed, as could a weak one to a uniform strain.", "The Debye temperature is that of a Debye spectrum with the same mean frequency, and can lie far from the usual one, which rests on the sound waves.", "Wavevectors q are in the reciprocal axes of the conventional cell.", "The remaining notes are on the crystal's structure and ground state.", "A real form can lie above another if it is made at high pressure or temperature. DFT can also misrank two forms, as r²SCAN puts rutile above anatase, and hcp Co above bcc.", "r²SCAN puts Cu's and Ag's filled d levels too high, so such a compound's gap is typically 0.8 to 1.5 eV too narrow, and can close."], "caution": "Some of these results are doubtful; see the notes after them.", "structure": {"cell": {"a": 5.531, "b": 7.161, "c": 5.504}, "sites": [["Ag", "4a", 0.0479, 0.1292, 0], ["Ga", "4a", 0.0624, 0.6243, 0.0035], ["O", "4a", 0.0395, 0.5814, 0.3327], ["O", "4a", 0.1173, 0.1669, 0.4267]], "relaxed_in": "r²SCAN", "starting_structure": "a measured one from the Crystallography Open Database"}, "values": {"has_imaginary_modes": false, "highest_frequency_cm-1": 765, "optical_frequencies_at_gamma_cm-1": [40, 40, 53, 53, 53, 54, 62, 71, 72, 88, 102, 122, 128, 128, 187, 189, 209, 210, 211, 234, 242, 243, 253, 264, 266, 277, 291, 302, 305, 405, 426, 433, 450, 454, 464, 498, 498, 675, 679, 686, 701, 705, 737, 756, 761], "highest_longitudinal_frequency_at_gamma_cm-1": 762, "frequencies_at_zone_boundary_cm-1": {"q = (0, 1/2, 0)": [26, 26, 38, 38, 51, 51, 68, 68, 80, 80, 88, 88, 109, 109, 119, 119, 133, 133, 202, 202, 219, 219, 223, 223, 237, 237, 278, 278, 295, 295, 302, 302, 422, 422, 438, 438, 471, 471, 521, 521, 677, 677, 704, 704, 733, 733, 761, 761], "q = (1/2, 1/2, 0)": [36, 36, 44, 44, 59, 59, 59, 59, 78, 78, 79, 79, 110, 110, 121, 121, 174, 174, 189, 189, 213, 213, 221, 221, 249, 249, 262, 262, 291, 291, 311, 311, 421, 421, 457, 457, 463, 463, 501, 501, 681, 681, 701, 701, 726, 726, 765, 765], "q = (0, 1/2, 1/2)": [37, 37, 47, 47, 54, 54, 60, 60, 74, 74, 80, 80, 105, 105, 127, 127, 169, 169, 191, 191, 200, 200, 211, 211, 236, 236, 280, 280, 288, 288, 311, 311, 428, 428, 445, 445, 472, 472, 513, 513, 676, 676, 690, 690, 746, 746, 758, 758], "q = (0, 0, 1/2)": [41, 41, 46, 46, 56, 56, 56, 56, 60, 60, 64, 64, 105, 105, 128, 128, 158, 158, 190, 190, 221, 221, 223, 223, 245, 245, 267, 267, 297, 297, 307, 307, 430, 430, 438, 438, 481, 481, 500, 500, 677, 677, 687, 687, 751, 751, 755, 755], "q = (1/2, 0, 0)": [42, 42, 46, 46, 48, 48, 55, 55, 62, 62, 71, 71, 115, 115, 125, 125, 146, 146, 204, 204, 227, 227, 234, 234, 249, 249, 262, 262, 280, 280, 318, 318, 418, 418, 454, 454, 471, 471, 488, 488, 680, 680, 703, 703, 729, 729, 762, 762], "q = (1/2, 0, 1/2)": [47, 47, 47, 47, 55, 55, 55, 55, 68, 68, 68, 68, 121, 121, 121, 121, 181, 181, 181, 181, 221, 221, 221, 221, 248, 248, 248, 248, 305, 305, 305, 305, 442, 442, 442, 442, 483, 483, 483, 483, 683, 683, 683, 683, 753, 753, 753, 753], "q = (1/2, 1/2, 1/2)": [47, 47, 51, 51, 61, 61, 63, 63, 74, 74, 80, 80, 121, 121, 121, 121, 164, 164, 170, 170, 226, 226, 232, 232, 235, 235, 259, 259, 280, 280, 317, 317, 441, 441, 441, 441, 484, 484, 492, 492, 680, 680, 687, 687, 750, 750, 756, 756]}, "dispersion_cm-1": {"(ζ, 0, 0)": {"ζ = 0": [0, 0, 0, 40, 40, 53, 53, 53, 54, 63, 71, 72, 97, 102, 122, 128, 128, 187, 189, 209, 210, 211, 239, 243, 253, 264, 266, 272, 277, 291, 305, 329, 405, 433, 450, 453, 454, 464, 498, 498, 675, 686, 701, 705, 722, 737, 760, 761], "ζ = 1/4*": [22, 23, 39, 43, 52, 53, 55, 57, 64, 66, 67, 72, 102, 109, 119, 127, 128, 174, 193, 204, 218, 223, 236, 243, 250, 256, 261, 276, 277, 280, 312, 325, 408, 429, 447, 459, 462, 468, 490, 496, 677, 684, 701, 704, 724, 734, 761, 762], "ζ = 1/2": [42, 42, 46, 46, 48, 48, 55, 55, 62, 62, 71, 71, 115, 115, 125, 125, 146, 146, 204, 204, 227, 227, 234, 234, 249, 249, 262, 262, 280, 280, 318, 318, 418, 418, 454, 454, 471, 471, 488, 488, 680, 680, 703, 703, 729, 729, 762, 762]}, "(0, ζ, 0)": {"ζ = 0": [0, 0, 0, 40, 40, 53, 53, 53, 54, 62, 71, 72, 88, 102, 122, 128, 131, 187, 189, 210, 211, 213, 234, 242, 243, 256, 264, 266, 289, 291, 303, 305, 405, 426, 433, 450, 460, 498, 498, 525, 675, 679, 701, 705, 730, 737, 756, 762], "ζ = 1/4*": [11, 21, 37, 46, 51, 52, 59, 64, 66, 70, 71, 76, 94, 105, 122, 122, 131, 165, 199, 207, 212, 215, 230, 236, 236, 246, 272, 276, 290, 293, 304, 304, 411, 430, 431, 447, 463, 483, 512, 525, 675, 678, 702, 705, 731, 736, 758, 762], "ζ = 1/2": [26, 26, 38, 38, 51, 51, 68, 68, 80, 80, 88, 88, 109, 109, 119, 119, 133, 133, 202, 202, 219, 219, 223, 223, 237, 237, 278, 278, 295, 295, 302, 302, 422, 422, 438, 438, 471, 471, 521, 521, 677, 677, 704, 704, 733, 733, 761, 761]}, "(0, 0, ζ)": {"ζ = 0": [0, 0, 0, 40, 40, 53, 53, 53, 54, 62, 71, 72, 88, 108, 122, 128, 130, 187, 189, 209, 210, 211, 234, 242, 243, 253, 266, 277, 291, 303, 305, 308, 405, 426, 444, 454, 464, 489, 498, 498, 676, 679, 686, 701, 737, 748, 756, 761], "ζ = 1/4*": [23, 24, 38, 44, 51, 54, 54, 55, 62, 67, 68, 74, 93, 102, 126, 128, 129, 185, 186, 203, 207, 216, 229, 244, 244, 244, 266, 270, 298, 299, 303, 308, 417, 426, 438, 451, 469, 492, 493, 500, 676, 679, 685, 694, 745, 748, 754, 760], "ζ = 1/2": [41, 41, 46, 46, 56, 56, 56, 56, 60, 60, 64, 64, 105, 105, 128, 128, 158, 158, 190, 190, 221, 221, 223, 223, 245, 245, 267, 267, 297, 297, 307, 307, 430, 430, 438, 438, 481, 481, 500, 500, 677, 677, 687, 687, 751, 751, 755, 755]}}, "density_of_states": {"bin_width_cm-1": 40, "percent_of_modes": [3, 21, 6, 6, 5, 10, 8, 8, 0, 0, 5, 7, 5, 0, 0, 0, 3, 5, 7, 2]}, "mean_frequency_cm-1": 300, "mean_frequency_by_element_cm-1": {"Ag": 74, "Ga": 245, "O": 440}, "debye_temperature_of_the_mean_frequency_K": 575, "widest_gap_cm-1": 150, "branch_groups": [{"branches": 32, "range_cm-1": [0, 329], "kinetic_energy_percent": {"Ag": 37, "O": 32, "Ga": 31}}, {"branches": 8, "range_cm-1": [405, 525], "kinetic_energy_percent": {"O": 81, "Ga": 19}}, {"branches": 4, "range_cm-1": [675, 705], "kinetic_energy_percent": {"O": 89, "Ga": 11}}, {"branches": 4, "range_cm-1": [722, 765], "kinetic_energy_percent": {"O": 94}}], "zero_point_energy_meV_per_atom": 55.8, "vibrational_free_energy_meV_per_atom": {"50 K": 55, "100 K": 51, "200 K": 35, "298 K": 10, "600 K": -104, "1000 K": -310}, "vibrational_entropy_J_per_K_mol_atoms": {"50 K": 4.6, "100 K": 10.6, "200 K": 20.4, "298 K": 27.9, "600 K": 43.3, "1000 K": 55.5}, "isochoric_heat_capacity_J_per_K_mol_atoms": {"50 K": 6.5, "100 K": 11.3, "200 K": 17.1, "298 K": 20.1, "600 K": 23.4, "1000 K": 24.3}, "isochoric_specific_heat_at_298_K_J_per_g_K": 0.384, "mean_on_site_force_constant_N_per_m": {"Ag": 51, "Ga": 358, "O": 226}, "rms_displacement_along_one_axis_at_298_K_Å": null, "rms_displacement_along_one_axis_at_0_K_Å": {"Ag": 0.052, "Ga": 0.04, "O": 0.06}, "rms_displacement_by_axis_at_298_K_Å": null}, "measured": ["Measured on AgGaO2 (3-layer polytype, R-3m): highest zone-centre phonon 674 cm⁻¹ (powder, Raman)."], "ground_state": {"method": "r²SCAN", "program": "dft", "energy_above_hull_meV_per_atom": 89, "magnetic_order": "none"}, "notes_on_the_results": {"notes": ["The zone's boundary is listed only where a wave doubles the cell. The softest mode there has 69% of its kinetic energy on Ag, 20% on Ga and 11% on O, and moves the atoms mostly along a. Ag moves furthest.", "In the interpolation, a few waves near zero frequency give 22% of the atoms' mass-weighted mean square displacement when warm. So the displacements at 298 K are unsettled and may be far off, and those at 0 K and the sums at 50 to 200 K are less sure than the rest.", "The dispersion's lines are in the reciprocal axes of the conventional cell, and run from Γ up to the wave that doubles the primitive cell. A point with * is interpolated, which is least sure for the lowest branches, and can make a real mode imaginary. At ζ = 0 the longitudinal modes have their shift for that direction. Here the interpolation may well make the lowest modes too soft.", "The remaining notes are on the crystal's structure and ground state.", "The crystal lies 89 meV per atom above another structure of this formula, one from the Materials Project in space group P6_3/mmc."]}, "run_times": {"this_property": ["r²SCAN single point (16 atoms, 256 k-points): 66 s on 4 vCPUs (AMD EPYC).", "r²SCAN single point, 108 runs: from 20 s (16 atoms, 256 k-points) to 78 s (32 atoms, 128 k-points) on 16 vCPUs (AMD EPYC), summing to 90 min.", "r²SCAN DFPT permittivity and Born charges with their ground state (16 atoms, 96 k-points, 567-point k-mesh for the density and further k-points of its own for the field's response): 4.5 min on 16 vCPUs (AMD EPYC).", "phonopy, phonon spectrum and thermal properties from given force constants (16 atoms): 7 s on 4 vCPUs (Intel Xeon).", "phonopy, phonon density of states from given force constants (16 atoms): 3 s on 4 vCPUs (Intel Xeon).", "phonopy, phonon dispersion from given force constants (16 atoms): 1 s on 4 vCPUs (Intel Xeon).", "Together these used 25 vCPU-hours."]}}